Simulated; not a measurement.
{"formula": "InAs", "space_group": "F-43m", "property": "sound speeds, the Debye temperature, and rough estimates of the thermal conductivity", "method": {"name": "Christoffel's equation for sound, starting from the crystal as relaxed in optB86b-vdW", "program": "VASP 6.6.1", "run_in": "optB86b-vdW", "by_quantity": ["Debye temperature, longitudinal speed of sound, transverse speed of sound: optB86b-vdW, from the elastic constants"], "in_general": "The elastic constants, from strained cells in the ground state's own method, give the speeds and the Debye temperature. Cahill's model gives the conductivity of a glass, and Slack's formula a rough one for the crystal, with no scattering calculated and the anharmonicity guessed from Poisson's ratio. In our test on 51 measured crystals, with r²SCAN's elastic constants, Slack's was typically off by a factor of 2.6, either way. The ground state's own program gives the stresses. Our own scripts fit the elastic constants to them, and apply the published formulas."}, "values": {"longitudinal_sound_speed_of_a_polycrystal_in_km/s": 3.96, "shear_sound_speed_of_a_polycrystal_in_km/s": 2.14, "Debye_mean_of_the_sound_speeds_in_km/s": 2.37, "highest_sound_speed_in_any_direction_in_km/s": 4.21, "lowest_sound_speed_in_any_direction_in_km/s": 1.72, "acoustic_impedance_of_a_polycrystal_in_MRayl": 21.6, "Debye_temperature_from_the_elastic_constants_in_K": 230, "least_lattice_thermal_conductivity_at_300_K_by_Cahill's_model_in_W/(m_K)": 0.47, "lattice_thermal_conductivity_at_300_K_by_Slack's_formula_in_W/(m_K)": null}, "structure": {"cell": {"a": 6.13}, "sites": [["In", "4a", 0, 0, 0], ["As", "4c", 0.25, 0.25, 0.25]], "relaxed_in": "optB86b-vdW", "starting_structure": "a measured one from the Crystallography Open Database"}, "notes_on_the_results": {"notes": ["Sound, from the elastic constants by VASP's optB86b-vdW: in a polycrystal 3.96 km/s lengthwise and 2.14 in shear, from a bulk modulus of 52.2 GPa, a shear modulus of 25.1 GPa and a density of 5.47 g/cm³. Its acoustic impedance is 21.6 MRayl.", "The three waves' speeds in km/s are 3.67, 2.48 and 2.48 along a. Over all directions they range from 1.72 to 4.21.", "Debye temperature: 230 K, from a mean speed of 2.37 km/s, which is over the single crystal's directions and weights the slowest waves most.", "Cahill's model gives 0.47 W/(m K) at 300 K for the conductivity that its lattice would have as a glass, which is roughly the least that it could have.", "In optB86b-vdW it is a metal, whose electrons carry and scatter heat, so Slack's estimate is left out."]}, "run_times": {"this_calculation": ["The learned potential PET-OMat, finite-difference Hessian to precondition DFT's relaxation, 2 runs (2 atoms): 8 s each on 4 vCPUs (AMD EPYC).", "VASP, optB86b-vdW relaxation in a fixed cell for the elastic constants, 2 runs (2 atoms, 19×19×19 k-mesh, 3 steps): 5.4 to 5.5 min each on 16 vCPUs (AMD EPYC).", "Together these used 2.9 vCPU-hours."]}}